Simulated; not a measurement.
{"formula": "DyCo(CN)6·4H2O", "space_group": "Cmcm", "property": "band gap", "method": {"name": "HSE06, without phonons or spin–orbit coupling", "program": "our DFT code", "known_error": "In our tests on eight compounds of Cr, Fe, Co or Ni without moments, HSE06's gap was always wider than the measured one, by 0.5 to 2.3 eV, about as much as it lay above plain r²SCAN's."}, "notes": ["If this gap lies between the filled and the empty d levels of Co, HSE06 may overstate it, since in pyrite it sets such levels over 1 eV farther apart than GW does (Zhang and Jiang, 2021, Front. Chem. 9, 747972).", "Real 4f levels can lie within the gap, and absorb light below it.", "Coordinates of k are in the reciprocal axes of the conventional cell.", "The remaining notes are on the crystal's structure and ground state.", "Dy is calculated as trivalent, with its 4f electrons held in the core, so their moment and levels are left out. Its PAW file is pslibrary's, regenerated with an added f projector that was set by agreement with VASP.", "r²SCAN puts the magnetic metals Cr, Fe and Co too low in energy beside many of their compounds, so this crystal's energy above the hull may be too high."], "values": {"band_gap_eV": 6.76, "gap_type": "indirect", "valence_top_at": "zone-boundary point k = (0.5, 0.5, 0)", "conduction_bottom_at": "Γ", "least_direct_gap_eV": 6.82, "least_direct_gap_at": "zone-boundary point k = (0, 1, 0)"}, "structure": {"cell": {"a": 7.26, "b": 12.423, "c": 13.37}, "sites": [["Dy", "4c", 0, 0.3237, 0.25], ["Co", "4a", 0, 0, 0], ["C", "8f", 0, 0.1366, 0.0564], ["C", "16h", 0.1827, 0.0443, 0.5887], ["O", "8f", 0, 0.345, 0.6014], ["O", "8g", 0.2456, 0.7114, 0.25], ["N", "8f", 0, 0.222, 0.0917], ["N", "16h", 0.2009, 0.4263, 0.1414], ["H", "8f", 0, 0.3143, 0.5344], ["H", "8f", 0, 0.4224, 0.5934], ["H", "16h", 0.1716, 0.306, 0.691]], "relaxed_in": "r²SCAN+rVV10", "starting_structure": "a measured one from the Crystallography Open Database"}, "ground_state": {"method": "r²SCAN+rVV10", "program": "our DFT code", "energy_above_hull_meV_per_atom": 204, "band_gap_eV": 4.82, "magnetic_order_without_4f_moments": "none"}, "run_times": {"this_property": ["Our DFT code, HSE06 single point with band energies (52 atoms, 12 k-points, bands at 4 k-points): 4.8 min on 16 vCPUs (AMD EPYC)."]}}